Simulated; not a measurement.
{"formula": "SrGeV2O8", "space_group": "P-3", "property": "spin–orbit splittings at the band edges", "method": {"name": "r²SCAN with spin–orbit coupling", "program": "dft", "known_error": "In our tests on 11 semiconductors with no atom heavier than tellurium, r²SCAN's split-off energies were typically 5% under the measured ones (in Carrier and Wei, arXiv:cond-mat/0403409), while its gaps are usually too narrow, and its spin splittings have had only one test against measurement (Sakano et al., arXiv:1205.3005)."}, "notes": ["The bands, and so the gap, were made self-consistent with spin–orbit coupling, with no atom moved.", "The crystal has an inversion, which with time reversal keeps every level twofold, so no band's spins are split.", "Coordinates of k are in the reciprocal axes of the conventional cell.", "The remaining notes are on the crystal's structure and ground state.", "In our tests on thirteen oxides of pentavalent V, the gap in r²SCAN was from 13% narrower than the measured one to 30% wider, and more often wider."], "caution": "The crystal's structure or ground state is in some doubt; see the notes after the results.", "structure": {"cell": {"a": 5.257, "c": 6.795}, "sites": [["Sr", "1a", 0, 0, 0], ["Ge", "1b", 0, 0, 0.5], ["V", "2d", "1/3", "2/3", 0.2613], ["O", "2d", "1/3", "2/3", 0.0199], ["O", "6g", 0.0802, 0.3123, 0.3315]], "relaxed_in": "r²SCAN", "starting_structure": "a calculated one from the Alexandria database"}, "values": {"r²SCAN_gap_without_the_coupling_eV": 3.62, "r²SCAN_gap_with_the_coupling_eV": 3.62, "valence_top_at": "M", "conduction_bottom_at": "near k = (0.67, −0.33, 0.25)", "valence_spin_splitting_meV": 0, "valence_spin_splitting_coefficient_α_eV_Å": 0, "conduction_spin_splitting_meV": 0, "conduction_spin_splitting_coefficient_α_eV_Å": 0}, "ground_state": {"method": "r²SCAN", "program": "dft", "energy_above_hull_meV_per_atom": 27, "magnetic_order": "none"}, "notes_on_the_results": {"notes": ["Without the coupling, neither edge is a threefold level that lies clear of the other bands, so no split-off energy is given.", "The remaining notes are on the crystal's structure and ground state.", "The crystal lies 27 meV per atom above another structure of this formula, one built by analogy with a form of SrGeP₂O₈, in space group C2/c."]}, "run_times": {"this_property": ["r²SCAN+SOC single point with band energies (12 atoms, 72 k-points, with a search for the band edges over many further k-points): 8 s on 16 vCPUs (AMD EPYC)."]}}